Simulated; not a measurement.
{"formula": "La2MgFeO6", "space_group": "C2/m", "property": "electronic permittivity and Born charges", "method": {"name": "HSE06 perturbation theory, with the ions held, on the structure from r²SCAN+U (U = 2.5 eV on Fe), in its magnetic order and averaged over that order's domains", "program": "dft", "known_error": "In our tests of HSE06 on 15 magnetic insulators, beside four in which it gave no value or didn't finish, the electronic permittivity was typically 6% from the measured one, and no crystal's mean error was much over 10%, except in two compounds of Eu, whose values were 20 and 51% too high."}, "notes": ["The indices and the reflectance, at normal incidence, hold well below the gap and above the vibrations, and the polarisability is by Clausius and Mossotti's relation. A single permittivity is a mean over directions, and the single index and the reflectance follow from the mean electronic permittivity. The principal indices are listed lowest first, and the birefringence is their spread.", "Tensors have x along a and y in the plane of a and b, and a Born tensor is that of the atom at its site's listed position, with a row for each direction of the field. An element's sites are numbered in the structure's order.", "The structure's stability wasn't tested in HSE06.", "The remaining notes are on the crystal's structure and ground state.", "In our tests on oxides, the gap in r²SCAN with a U missed measured ones by 0.5 eV on average, and was about as often too wide as too narrow.", "r²SCAN+U can choose the wrong magnetic order, or give one to a crystal that really has none."], "caution": "Some of these results are doubtful; see the notes after them.", "structure": {"cell": {"a": 9.618, "b": 5.406, "c": 5.503, "beta": 123.24}, "sites": [["La", "4i", 0.2472, 0, 0.7437], ["Mg", "2a", 0, 0, 0], ["Fe", "2d", 0, 0.5, 0.5], ["O", "4i", 0.2471, 0, 0.1685], ["O", "8j", 0.0422, 0.2588, 0.3063]], "relaxed_in": "r²SCAN+U (U = 2.5 eV on Fe)", "starting_structure": "a calculated one from the Materials Project"}, "values": {"electronic_permittivity": 5.13, "refractive_index": 2.26, "principal_refractive_indices": [2.131, 2.304, 2.352], "birefringence": 0.222, "reflectance_below_the_gap": 0.15, "electronic_polarisability_Å3_per_formula_unit": 16.5, "electronic_permittivity_tensor": [[5.16, 0, -0.48], [0, 5.31, 0], [-0.48, 0, 4.92]], "born_charges_e": [{"site": "La", "mean": 4.23, "tensor": [[4.23, 0, -0.14], [0, 4.17, 0], [-0.63, 0, 4.3]]}, {"site": "Mg", "mean": 2.69, "tensor": [[2.44, 0, -0.64], [0, 2.86, 0], [-0.02, 0, 2.77]]}, {"site": "Fe", "mean": 3.83, "tensor": [[3.96, 0, -0.39], [0, 3.85, 0], [0.13, 0, 3.69]]}, {"site": "O1", "mean": -2.65, "tensor": [[-2.47, 0, 0.03], [0, -2.37, 0], [0.04, 0, -3.11]]}, {"site": "O2", "mean": -2.42, "tensor": [[-2.48, 0.5, 0.31], [0.57, -2.57, -0.32], [0.27, -0.33, -2.21]]}]}, "ground_state": {"method": "r²SCAN+U", "program": "dft", "energy_above_hull_meV_per_atom": 15, "magnetic_order": "antiferromagnetic"}, "notes_on_the_results": {"notes": ["Where the gap without exact exchange is narrow or closed, as it is here, HSE06's electronic permittivity can be far off.", "The remaining notes are on the crystal's structure and ground state.", "The crystal's relaxation began in space group P-1 with 10 atoms in the primitive cell, and ended within 0.03 Å of the higher symmetry of space group C2/m.", "In rougher runs, whose k-points may differ, another magnetic order lies only 1.8 meV per Fe above the one that is given, and has a gap in r²SCAN+U that is about 0.3 eV narrower."]}, "run_times": {"this_property": ["HSE06 single point (20 atoms, 36 k-points, spin-polarised): 17 min on 16 vCPUs (Intel Xeon).", "HSE06 DFPT permittivity and Born charges with their ground state (20 atoms, 36 k-points, further k-points of its own for the field's response, spin-polarised): 9.7 min on 32 vCPUs (Intel Xeon).", "Together these used 9.6 vCPU-hours."]}}